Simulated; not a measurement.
{"material": "MoSeTe on Bi₂Se₃", "family": "stacked monolayers of unlike semiconductors", "design": {"first": "Bi2Se3", "second": "MoSeTe"}, "what": "The band offsets of one monolayer on another. The barrier for an electron is the second sheet's conduction edge less the first's, and for a hole the first's valence edge less the second's. Where a sheet's two faces are of different elements, the one named last faces the other sheet. A polar sheet's free structure may be given either way up. No sheet's stability was tested. Structures are Cartesian, in Å.", "method": "The programs are VASP 6.6.1 (our patched build r9) and our DFT code, both without spin polarisation. Each free sheet is relaxed in r²SCAN+rVV10 in VASP, within its structure type, after a rough relaxation in PBEsol. Its band edges against the vacuum are from HSE06 in VASP, plus a shift by spin–orbit coupling. Its r²SCAN edges, which are given for comparison, are also VASP's, without the coupling. For Bi₂Se₃, the spin–orbit shift is the difference between HSE06's bands with and without the coupling, in our DFT code. That sheet's bands are then interpolated onto a finer k-mesh, with the help of r²SCAN's bands with the coupling, also from our DFT code. For MoSeTe, the spin–orbit shift is from r²SCAN in VASP. The rise in the vacuum level across MoSeTe is from HSE06 in VASP, without the coupling. A slightly strained common cell gives the spacing, the binding and the dipole that joining makes, which is added to the offsets. The stack is relaxed in r²SCAN+rVV10 in VASP, with no dipole correction, and then in our DFT code, with a dipole correction, to forces of 0.03 eV/Å. Its binding and dipole are from single points in r²SCAN+rVV10 in our DFT code, with a dipole correction and without spin–orbit coupling. The common cell stands for a twisted or incommensurate stack, on which the spacing and binding depend. The sheets' mixing of states and screening of each other are left out, as are excitons, and an alloy is one ordered cell. The check against measurements used only VASP, with spin–orbit shifts from r²SCAN, so the steps in our DFT code are untested against measurement.", "check_against_measurements": {"summary": "No barrier for electrons was scored against a measurement in this family. Five between dichalcogenides of Mo, W or Pt were missed by 0.07 eV on average (Baranowski 2017, Li 2021, Catanzaro 2023, Zhao 2024, Zhang 2025). The one that was found for another sheet, from MoS₂ into BN, is converted from two measurements for holes that disagree (Xing 2020, Huberich 2026), and the calculation is 1.3 eV under their mean. The barrier for holes failed its check, mostly through doubtful measurements that it missed by up to 2.8 eV, as from WSe₂ into SnS₂ (Zribi 2019). It was 0.4 to 0.5 eV too small into BN from three dichalcogenides (Ulstrup 2019, Sushko 2020, Magorrian 2022), and 0.4 too large from MoSe₂ into PbI₂ (Xiao 2020). From WS₂ into GaS it is 0.97 eV, against 0.58 for stoichiometric GaS and 0.92 for a sulphur-poor film (Lu 2021). The least change below is a guess from those misses. No binding energy was checked.", "properties": {"barrier for electrons": {"bar": "unchecked", "least_change_taken_as_resolved": "0.6 eV"}}, "failed": {"barrier for holes": "an error in a change of 1.12 eV, against a bar of 0.35 and 1.07 for predicting no change, mostly through three doubtful measurements among nine"}}, "caution": "Some of these results are doubtful; see the notes after them.", "first": {"name": "Bi2Se3", "formula": "Bi2Se3", "structure_type": "five planes, like Bi₂Te₃", "edges_against_the_facing_vacuum_eV": {"r2SCAN": {"valence": -6.202, "conduction": -4.97}, "HSE06": {"valence": -6.421, "conduction": -4.964}, "HSE06_with_spin_orbit_shift": {"valence": -6.317, "conduction": -5.525}}, "edges_in_this_cell's_zone": ["0.41 Å⁻¹ from Γ", "Γ"], "gap_eV": 0.792, "least_direct_gap_eV": 1.094, "vacuum_rise_from_far_to_facing_side_eV": -0.0, "before_relaxing": {"symbols": ["Se", "Bi", "Se", "Bi", "Se"], "cell": [[4.23, 0.0, 0.0], [-2.115, 3.663287, 0.0], [0.0, 0.0, 19.64]], "positions": [[0.0, 0.0, 7.0], [0.0, 2.442192, 8.41], [2.115, 1.221096, 9.82], [0.0, 0.0, 11.23], [0.0, 2.442192, 12.64]]}, "relaxed": {"symbols": ["Se", "Bi", "Se", "Bi", "Se"], "cell": [[4.131116, 0.0, 0.0], [-2.065558, 3.577652, 0.0], [0.0, 0.0, 21.00581]], "positions": [[0.0, 0.0, 7.0], [0.0, 2.385101, 8.558279], [2.065558, 1.192551, 10.502905], [-0.0, 0.0, 12.447531], [0.0, 2.385101, 14.00581]]}}, "second": {"name": "MoSeTe", "formula": "MoTeSe", "structure_type": "trigonal prisms, like MoS₂", "edges_against_the_facing_vacuum_eV": {"r2SCAN": {"valence": -4.926, "conduction": -3.547}, "HSE06": {"valence": -5.104, "conduction": -3.388}, "HSE06_with_spin_orbit_shift": {"valence": -4.988, "conduction": -3.395}}, "edges_in_this_cell's_zone": ["K", "K"], "gap_eV": 1.592, "least_direct_gap_eV": 1.592, "vacuum_rise_from_far_to_facing_side_eV": -0.82, "before_relaxing": {"symbols": ["Se", "Mo", "Te"], "cell": [[3.3536, 0.0, 0.0], [-1.6768, 2.904303, 0.0], [0.0, 0.0, 17.613473]], "positions": [[-0.0, 1.936202, 7.0], [0.0, 0.0, 8.674731], [-0.0, 1.936202, 10.613473]]}, "relaxed": {"symbols": ["Se", "Mo", "Te"], "cell": [[3.423682, 0.0, 0.0], [-1.711841, 2.964995, 0.0], [0.0, 0.0, 17.458476]], "positions": [[-0.0, 1.976664, 7.0], [-0.0, 0.0, 8.606471], [-0.0, 1.976664, 10.458476]]}}, "alignment": "type III, with the conduction edge of Bi₂Se₃ 0.36 eV below the valence edge of MoSeTe", "barriers_from_first_into_second_eV": {"electron": 1.952, "hole": -1.152}, "stack": {"principal_strains": [[-0.002, -0.002], [0.002, 0.002]], "spacing_A": 3.59, "rigid_binding_meV_per_A2": 15.66, "rise_of_second_sheet_by_the_dipole_eV": -0.177, "before_relaxing": {"symbols": ["Se", "Bi", "Se", "Bi", "Se", "Se", "Bi", "Se", "Bi", "Se", "Se", "Bi", "Se", "Bi", "Se", "Se", "Bi", "Se", "Bi", "Se", "Se", "Bi", "Se", "Bi", "Se", "Se", "Bi", "Se", "Bi", "Se", "Se", "Bi", "Se", "Bi", "Se", "Se", "Bi", "Se", "Bi", "Se", "Se", "Bi", "Se", "Bi", "Se", "Se", "Mo", "Te", "Se", "Mo", "Te", "Se", "Mo", "Te", "Se", "Mo", "Te", "Se", "Mo", "Te", "Se", "Mo", "Te", "Se", "Mo", "Te", "Se", "Mo", "Te", "Se", "Mo", "Te", "Se", "Mo", "Te", "Se", "Mo", "Te", "Se", "Mo", "Te", "Se", "Mo", "Te"], "cell": [[12.368829, 0.0, 0.0], [-6.184415, 10.71172, 0.0], [0.0, 0.0, 27.893286]], "positions": [[0.0, 0.0, 7.0], [-0.0, 2.380382, 8.558279], [2.061471, 1.190191, 10.502905], [0.0, 0.0, 12.447531], [-0.0, 2.380382, 14.00581], [-2.061472, 3.570573, 7.0], [-2.061472, 5.950955, 8.558279], [-0.0, 4.760765, 10.502905], [-2.061472, 3.570573, 12.447531], [-2.061472, 5.950955, 14.00581], [-4.122943, 7.141147, 7.0], [-4.122943, 9.521528, 8.558279], [-2.061472, 8.331338, 10.502905], [-4.122943, 7.141147, 12.447531], [-4.122943, 9.521528, 14.00581], [4.122943, 0.0, 7.0], [4.122943, 2.380382, 8.558279], [6.184414, 1.190191, 10.502905], [4.122943, 0.0, 12.447531], [4.122943, 2.380382, 14.00581], [2.061471, 3.570573, 7.0], [2.061471, 5.950955, 8.558279], [4.122943, 4.760765, 10.502905], [2.061471, 3.570573, 12.447531], [2.061471, 5.950955, 14.00581], [-0.0, 7.141147, 7.0], [-0.0, 9.521528, 8.558279], [2.061471, 8.331338, 10.502905], [-0.0, 7.141147, 12.447531], [-0.0, 9.521528, 14.00581], [8.245886, 0.0, 7.0], [8.245886, 2.380382, 8.558279], [10.307357, 1.190191, 10.502905], [8.245886, 0.0, 12.447531], [8.245886, 2.380382, 14.00581], [6.184414, 3.570573, 7.0], [6.184414, 5.950955, 8.558279], [8.245886, 4.760765, 10.502905], [6.184414, 3.570573, 12.447531], [6.184414, 5.950955, 14.00581], [4.122943, 7.141147, 7.0], [4.122942, 9.521528, 8.558279], [6.184414, 8.331338, 10.502905], [4.122943, 7.141147, 12.447531], [4.122942, 9.521528, 14.00581], [6.970138, 5.663189, 20.893286], [7.445862, 7.585806, 19.286815], [6.970138, 5.663189, 17.43481], [7.921587, 2.367275, 20.893286], [8.397311, 4.289892, 19.286815], [7.921587, 2.367275, 17.43481], [2.68862, 9.783081, 20.893286], [9.348759, 0.993978, 19.286815], [2.68862, 9.783081, 17.43481], [3.640069, 6.487168, 20.893286], [4.115793, 8.409785, 19.286815], [3.640069, 6.487168, 17.43481], [4.591517, 3.191254, 20.893286], [5.067242, 5.113871, 19.286815], [4.591517, 3.191254, 17.43481], [-0.641449, 10.60706, 20.893286], [6.01869, 1.817957, 19.286815], [-0.641449, 10.60706, 17.43481], [0.31, 7.311146, 20.893286], [0.785724, 9.233763, 19.286815], [0.31, 7.311146, 17.43481], [1.261448, 4.015232, 20.893286], [1.737172, 5.937849, 19.286815], [1.261448, 4.015232, 17.43481], [2.212897, 0.719318, 20.893286], [2.688621, 2.641935, 19.286815], [2.212897, 0.719318, 17.43481], [-3.02007, 8.135124, 20.893286], [-2.544346, 10.057741, 19.286815], [-3.02007, 8.135124, 17.43481], [-2.068621, 4.839211, 20.893286], [-1.592897, 6.761828, 19.286815], [-2.068621, 4.839211, 17.43481], [11.251656, 1.543297, 20.893286], [-0.641449, 3.465914, 19.286815], [11.251656, 1.543297, 17.43481], [6.01869, 8.959103, 20.893286], [0.31, 0.17, 19.286815], [6.01869, 8.959103, 17.43481]]}, "relaxed": {"symbols": ["Se", "Bi", "Se", "Bi", "Se", "Se", "Bi", "Se", "Bi", "Se", "Se", "Bi", "Se", "Bi", "Se", "Se", "Bi", "Se", "Bi", "Se", "Se", "Bi", "Se", "Bi", "Se", "Se", "Bi", "Se", "Bi", "Se", "Se", "Bi", "Se", "Bi", "Se", "Se", "Bi", "Se", "Bi", "Se", "Se", "Bi", "Se", "Bi", "Se", "Se", "Mo", "Te", "Se", "Mo", "Te", "Se", "Mo", "Te", "Se", "Mo", "Te", "Se", "Mo", "Te", "Se", "Mo", "Te", "Se", "Mo", "Te", "Se", "Mo", "Te", "Se", "Mo", "Te", "Se", "Mo", "Te", "Se", "Mo", "Te", "Se", "Mo", "Te", "Se", "Mo", "Te"], "cell": [[12.368829, 0.0, 0.0], [-6.184415, 10.71172, 0.0], [0.0, 0.0, 28.09257]], "positions": [[0.000882, 0.00018, 7.018129], [0.003115, 2.380622, 8.579165], [2.065288, 1.187792, 10.530437], [0.002863, 0.001691, 12.475401], [0.006449, 2.392353, 14.039268], [10.308013, 3.566141, 7.020239], [-2.060916, 5.951875, 8.577551], [0.006567, 4.760732, 10.516103], [10.313936, 3.579032, 12.455462], [-2.062534, 5.96867, 14.029171], [-4.122464, 7.14228, 7.019254], [-4.124384, 9.522058, 8.580862], [-2.066306, 8.325534, 10.522781], [-4.12668, 7.149187, 12.465011], [-4.125776, 9.521236, 14.047379], [4.118354, 0.001715, 7.018752], [4.12177, 2.379494, 8.580053], [6.182682, 1.185508, 10.526903], [4.122437, -0.006851, 12.4674], [4.118703, 2.365265, 14.025089], [2.064052, 3.569464, 7.016507], [2.061599, 5.95235, 8.57437], [4.12265, 4.764387, 10.520974], [2.057353, 3.57094, 12.465061], [2.05421, 5.94984, 14.040647], [-0.002133, 7.140708, 7.014141], [-0.001788, 9.519924, 8.577049], [2.058168, 8.334093, 10.513874], [0.002584, 7.14301, 12.461878], [0.01318, 9.510554, 14.033433], [8.242631, 0.002404, 7.019459], [8.246873, 2.380656, 8.581195], [10.31224, 1.194329, 10.528268], [8.253419, -0.005921, 12.456632], [8.255574, 2.384106, 14.006512], [6.185485, 3.57299, 7.022972], [6.182907, 5.954606, 8.57991], [8.244925, 4.763096, 10.527601], [6.178903, 3.569223, 12.448991], [6.164094, 5.951871, 14.021616], [4.126355, 7.146022, 7.016286], [4.123249, 9.523667, 8.578533], [6.179338, 8.338084, 10.529182], [4.116032, 7.14136, 12.462895], [4.128462, 9.521243, 14.039071], [6.972303, 5.673848, 21.082692], [7.450546, 7.588338, 19.467223], [6.98539, 5.653215, 17.642638], [7.922019, 2.35984, 21.092741], [8.402705, 4.287068, 19.496073], [7.913331, 2.367937, 17.658192], [2.682383, 9.771057, 21.067534], [9.345976, 0.98686, 19.481679], [2.67745, 9.788515, 17.616847], [3.632906, 6.496331, 21.063912], [4.114845, 8.411815, 19.457405], [3.651982, 6.487445, 17.60992], [4.581212, 3.198756, 21.08031], [5.069792, 5.122185, 19.479835], [4.602912, 3.202529, 17.638458], [-0.650296, 10.595163, 21.072126], [6.012081, 1.81868, 19.492292], [-0.646602, 10.623486, 17.625039], [0.311876, 7.306373, 21.059394], [0.778408, 9.2305, 19.461145], [0.307146, 7.310063, 17.600716], [1.265261, 4.02001, 21.0615], [1.738674, 5.93914, 19.452352], [1.262463, 4.012193, 17.605951], [2.210327, 0.718506, 21.060334], [2.68775, 2.644697, 19.464072], [2.213246, 0.725365, 17.607236], [-3.014631, 8.133777, 21.062564], [-2.54864, 10.056865, 19.460425], [-3.015981, 8.129473, 17.610275], [-2.051617, 4.838753, 21.075525], [-1.588967, 6.757047, 19.460314], [-2.073824, 4.821154, 17.630079], [11.259181, 1.536754, 21.068612], [-0.635821, 3.458722, 19.46629], [11.237456, 1.535024, 17.620745], [6.017117, 8.961311, 21.06037], [0.310688, 0.167321, 19.457384], [6.023149, 8.953989, 17.607186]]}}, "notes_on_the_results": {"warnings": ["Whatever its alignment is said to be, the junction has next to no gap, by HSE06's or r²SCAN's edges or at the k-points of the strained stack. Electrons can then cross between the sheets, which the stack's coarse k-mesh counts badly, so the dipole, the barriers and the type of alignment are unreliable."]}, "run_times": ["HSE06 bands of a free sheet in our DFT code, on 12×12 k-points (5 atoms): 28 s on 16 vCPUs (Intel Xeon).", "HSE06 bands of a free sheet with spin–orbit coupling in our DFT code, on 12×12 k-points (5 atoms): 960 s on 16 vCPUs (Intel Xeon).", "r²SCAN bands of a free sheet with spin–orbit coupling in our DFT code, on 24×24 k-points (5 atoms): 79 s on 16 vCPUs (Intel Xeon).", "relaxation in r²SCAN+rVV10, in our DFT code (84 atoms): 98 s on 16 vCPUs (Intel Xeon).", "single point in r²SCAN+rVV10, in our DFT code, 2 runs (45 to 84 atoms): 24 to 40 s each on 16 vCPUs (AMD EPYC).", "single point in r²SCAN+rVV10, in our DFT code (39 atoms): 30 s on 8 vCPUs (AMD EPYC)."]}